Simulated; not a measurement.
{"subject": "A step of wet etching: the Ga–N bond of GaCl₂(H₂O)–NH₂, attacked in water by H₂O₂, as an oxidant, with 3 further water molecules", "context": "The cluster is a free molecule that stands for one site of GaN, with no lattice to hold it. A metal starts with at most four neighbours here, fewer than it has in many solids, and so may react far more easily than its film. Its levels include its uptake of water, which is taken to be fast, so they aren't like for like with a nonmetal's. It can take up only the case's own few waters, which it shares with any second metal, so it may still have too few. The etchant is met in peroxide baths. Clusters and etchants are crossed systematically, so this needn't be a workable etch, and one step's rate isn't a film's etch rate.", "cluster_smiles": "[OH2]->[Ga:1]([Cl])([Cl])[NH2:2]", "etchant_smiles": "[OH:3][OH:4]", "numbered_atoms": "1 is the centre, 2 leaves it, and 3 or an atom like it attacks, and parts from 4. Protons on N, O, S and halogens are free to move, so the names are of the starting forms.", "total_charge": 0, "method": {"search": "A learned potential (OrbMol-v2), with a correction for the solvent that we fitted to DFT, searched at random for the complexes, intermediates and saddles, with protons passing directly or by way of the other molecules. It kept only paths on which the named etchant breaks the named bond, though a water may bind the centre too, and which leave the cluster's other bonds whole. So an attack by another of the molecules, on another bond or on a capping group may be faster. Most of that search ran on a quicker network that we taught to copy the potential, which then refined the lowest. A second search tried more of the waters on each metal, and other ways of sharing them and their protons, at the minima and saddles of the likelier paths, and a third did so again at those that then seemed to decide the barrier. DFT converged those that seemed clearly lower, and ωB97M-V chose among them. B3LYP-D4 binds each of a metal's ligands about 10 kJ/mol more weakly than ωB97M-V. That, and its liking for H₃O⁺, were then allowed for in choosing those forms, the paths and the side wells. A further search sought only a 1,2-shift, in which the oxidant's O binds one end of the bond, and the other end moves on to it as the oxidant splits. All structures are closed shells, so no path by way of radicals, or of the solid's own electrons and holes, was searched.", "structures_and_vibrations": "B3LYP-D4 in PySCF, in a C-PCM continuum of water with SMD's radii (but at least 2 Å for metals), then converged the lowest candidates, followed each saddle downhill to both its ends by relaxations in short steps, and gave the vibrations, by differences of its forces. Its basis is def2-SVP on H to F, and def2-TZVP on heavier atoms without the main groups' f functions, with diffuse functions on N, chalcogens and halogens. Every structure, vibration and energy here is from DFT or beyond. ", "energies": "Final energies are single points by PySCF, in the def2-TZVPD basis with density fitting, in SMD's continuum of water at 25 °C, with SMD18's radii for Br and I and at least 2 Å for each metal. Elements past Kr have def2's scalar-relativistic core potentials, and there is no other relativity, no spin–orbit coupling and no counterpoise correction. The second continuum is C-PCM, with 1.2 times the van der Waals radii (1.32 Å for H, and at least 2.4 Å for metals) and no surface tensions. The values in a vacuum are on the same structures. There most ions with two or more negative charges don't bind their last electrons, which only the basis holds in. CCSD(T) is a composite estimate of its basis limit in a vacuum, with ωB97M-V's solvation energy added: Hartree–Fock in quadruple zeta, MP2's correlation extrapolated from triple and quadruple zeta (both by PySCF), and Psi4's DLPNO-CCSD(T) less its local MP2 in triple zeta, with its normal cut-offs, but for a tight one on pairs and looser ones on triples. The bases are jun-cc-pV(n+d)Z for H, B to F and Al to Cl, cc-pwCVnZ for the d block, and aug-cc-pwCVnZ less its highest diffuse shell for the heavier p block, with core potentials from Cu on. The d block's outer cores and the heavier p block's d shells are correlated, and other cores are frozen. On 14 small reactions of ours, the local approximation was 0.014 eV (0.6% of their mean size) from canonical CCSD(T) on average, and at most 0.04 eV (3%), and bound every complex a little too weakly.", "charges_and_bond_orders": "Charges, Wiberg's bond orders (both in intrinsic atomic orbitals) and frontier levels are ωB97M-V's in SMD. Atoms are numbered by their lines in that point's own structure, and angles are in degrees.", "free_energies": "A free energy adds to each method's energy the zero-point and thermal terms of a rigid rotor and harmonic oscillator, with Grimme's free-rotor entropy for soft modes, at 1 mol/L. Each state is the lowest arrangement that was found for it, with no symmetry number or entropy of conformers, so values are for one bond. Changes of conformer and of hydrogen bonds, the moves of protons away from an intermediate's centre or within the reactants' and products' complexes, and a metal's uptake of water are all taken to be fast.", "barriers_and_rates": "The barrier is the largest rise in free energy along the path, from the separate reactants, their complex, or any intermediate that is reached before that rise's top. B3LYP-D4, with estimated thermal terms, judges which minima off the path are so reached. But where such a minimum seemed deep enough to raise the barrier, and its way in lay within about 30 kJ/mol of that top, ωB97M-V at 25 °C settles it for all methods. Every method's barrier is along the path that is lowest by ωB97M-V, which needn't be its own lowest. Rates are Eyring's, with no tunnelling or recrossing. The continuum is that of pure water at 25 °C at every temperature, which is a rough stand-in for a hot or concentrated bath, and its own entropy is counted in the energy. Bringing molecules together costs a gas's entropy here, so a barrier from the separate reactants probably grows too fast with temperature, by roughly 15 kJ/mol in 100 K, and these rates give no reliable activation energy."}, "known_errors": "These calculations missed their check against measurements, in every method. On 31 measured rates of molecules in water, ωB97M-V's barriers are 13 kJ/mol (17%) off on average, which is over a hundredfold in rate. It orders 49 of 53 clearly different pairs of molecules' rates rightly, but its differences are about as far off as the measured ones are large. Against 19 etch rates of Si, Ge and their compounds, each taken as one site's barrier, it's 27 kJ/mol (30%) off, and orders only 16 of 21 clear pairs rightly, so it doesn't predict selectivities. Its 22 activation energies are 30 kJ/mol (51%) too low on average. No molecule tested an oxidation, fluoride's attack on Si, or any bond of Si or Ge but Si–O, and nothing tested HfO₂, ZrO₂, a low-k film or any III–V compound but AlN. For metals, ωB97M-V's barriers are 15 kJ/mol (29%) too low on average for eight exchanges on dissolved Al and Ga. Against nine etch rates of metals' oxides they are 44 (54%) too low, and order only 8 of 14 clear pairs rightly. In our oxidations by peroxides, ωB97M-V is on average 14 kJ/mol (about 12% of the barrier) above CCSD(T) at 100 highest saddles whose O–O is over 1.7 Å, by up to 49, but on average level with it at 292 shorter ones. So a barrier with a long O–O is probably too high, and its choice between two mechanisms with unlike O–O lengths is unreliable. The products' complex is the lowest oxidised form that was found, which may lie further steps beyond the last saddle. In our own tests, three new searches in place of the one, with an earlier and less thorough way of following them up, moved 102 barriers by 4 kJ/mol (6%) on average, 13 of them by over 10, and by at most 26. Converging and vibrating the structures again in a triple-zeta basis on every atom moved 21 smaller cases' barriers by 1.2 kJ/mol (1.4%) on average, and by at most 4. The forces leave out the grid's response. Adding it, on a finer grid, moved 34 structures' free energies by 0.3 kJ/mol on average (0.4% of a typical barrier), and by at most 3.", "separate_reactants": {"about": "The zero of every level is the cluster alone at 1 mol/L, and the etchant together with its waters at 1 mol/L, each in the continuum. The cluster's form has NH₃(Ga) and OH(Ga) in place of the named form's NH₂(Ga) and OH₂(Ga), since none was found that is clearly lower by ωB97M-V. Its metal has taken up no more water there, so the other levels include any that it then binds.", "cluster": {"centre": "Ga2", "centre's_charge": 1.08, "centre's_neighbours": [{"atoms": "Ga2–N1", "group": "NH₃, which leaves", "length_ang": 1.997, "bond_order": 0.48, "charge": -0.78, "hydrogen_bonds_accepted": 0}, {"atoms": "Ga2–O3", "group": "OH", "length_ang": 1.83, "bond_order": 0.7, "charge": -0.93, "hydrogen_bonds_accepted": 0, "angle_from_the_leaving_atom": 104}, {"atoms": "Ga2–Cl4", "group": "Cl", "length_ang": 2.214, "bond_order": 0.81, "charge": -0.44, "hydrogen_bonds_accepted": 0, "angle_from_the_leaving_atom": 106}, {"atoms": "Ga2–Cl5", "group": "Cl", "length_ang": 2.215, "bond_order": 0.81, "charge": -0.44, "hydrogen_bonds_accepted": 0, "angle_from_the_leaving_atom": 106}], "highest_filled_eV": -10.737, "lowest_empty_eV": 0.388}, "etchant_with_its_waters": {"molecules": "H₂O₂ + 3 H₂O", "highest_filled_eV": -10.452}}, "mechanism": "oxidation in several steps", "lowest_path_found": [{"point": "the reactants' complex", "molecules": "GaH₄NOCl₂ + H₂O₂ + 3 H₂O", "free_energy_at_25_C_kJ_per_mol": {"ωB97M-V": 18.1, "PBE0-D3(BJ)": 11.8, "r²SCAN-D4": 12.5, "LC-ωPBE-D3(BJ)": 19.2, "ωB97M-V in C-PCM": 15.3}, "energy_without_thermal_terms_by_ωB97M-V_kJ_per_mol": -45.0, "centre": "Ga2", "centre's_charge": 1.06, "centre's_neighbours": [{"atoms": "Ga2–N5", "group": "NH₃, which leaves", "length_ang": 1.97, "bond_order": 0.52, "charge": -0.8, "hydrogen_bonds_accepted": 0}, {"atoms": "Ga2–O1", "group": "OH", "length_ang": 1.856, "bond_order": 0.61, "charge": -0.84, "hydrogen_bonds_accepted": 2, "angle_from_the_leaving_atom": 101}, {"atoms": "Ga2–Cl3", "group": "Cl", "length_ang": 2.207, "bond_order": 0.84, "charge": -0.42, "hydrogen_bonds_accepted": 0, "angle_from_the_leaving_atom": 110}, {"atoms": "Ga2–Cl4", "group": "Cl", "length_ang": 2.209, "bond_order": 0.84, "charge": -0.42, "hydrogen_bonds_accepted": 0, "angle_from_the_leaving_atom": 109}]}, {"point": "saddle 1", "what": "Between the two ends of its descents, Ga2–O7 forms, H16 moves from O7 to O8, H18 moves from O8 to O10 and H21 moves from O10 to O1.", "unstable_mode_per_cm": "647i", "that_mode_mostly_changes": ["O8–H18", "O10–H18"], "free_energy_at_25_C_kJ_per_mol": {"ωB97M-V": 63.5, "PBE0-D3(BJ)": 58.7, "r²SCAN-D4": 42.7, "LC-ωPBE-D3(BJ)": 65.4, "ωB97M-V in C-PCM": 65.9}, "energy_without_thermal_terms_by_ωB97M-V_kJ_per_mol": 11.5, "centre": "Ga2", "centre's_charge": 1.03, "centre's_neighbours": [{"atoms": "Ga2–N5", "group": "NH₃, which leaves", "length_ang": 2.038, "bond_order": 0.45, "charge": -0.77, "hydrogen_bonds_accepted": 0}, {"atoms": "Ga2–O1", "group": "OH", "length_ang": 1.907, "bond_order": 0.55, "charge": -0.84, "hydrogen_bonds_accepted": 2, "angle_from_the_leaving_atom": 131}, {"atoms": "Ga2–Cl3", "group": "Cl", "length_ang": 2.36, "bond_order": 0.65, "charge": -0.54, "hydrogen_bonds_accepted": 0, "angle_from_the_leaving_atom": 89}, {"atoms": "Ga2–Cl4", "group": "Cl", "length_ang": 2.243, "bond_order": 0.79, "charge": -0.45, "hydrogen_bonds_accepted": 0, "angle_from_the_leaving_atom": 112}, {"atoms": "Ga2–O7", "group": "O(O)", "length_ang": 2.041, "bond_order": 0.39, "charge": -0.49, "hydrogen_bonds_accepted": 2, "angle_from_the_leaving_atom": 82}], "other_changing_bonds": [{"atoms": "O1–H21", "length_ang": 1.519, "bond_order": 0.19}, {"atoms": "O7–H16", "length_ang": 1.509, "bond_order": 0.2}, {"atoms": "O8–H16", "length_ang": 1.037, "bond_order": 0.64}, {"atoms": "O8–H18", "length_ang": 1.227, "bond_order": 0.4}, {"atoms": "O10–H18", "length_ang": 1.194, "bond_order": 0.43}, {"atoms": "O10–H21", "length_ang": 1.035, "bond_order": 0.64}]}, {"point": "intermediate 1", "what": "an intermediate with the bond whole, and a new group other than water on the metal", "molecules": "GaH₄NO₂Cl₂ + 4 H₂O", "free_energy_at_25_C_kJ_per_mol": {"ωB97M-V": 25.1, "PBE0-D3(BJ)": 21.2, "r²SCAN-D4": 19.0, "LC-ωPBE-D3(BJ)": 28.3, "ωB97M-V in C-PCM": 22.1}, "energy_without_thermal_terms_by_ωB97M-V_kJ_per_mol": -33.7, "centre": "Ga2", "centre's_charge": 1.05, "centre's_neighbours": [{"atoms": "Ga2–N5", "group": "NH₃, which leaves", "length_ang": 1.975, "bond_order": 0.51, "charge": -0.79, "hydrogen_bonds_accepted": 0}, {"atoms": "Ga2–Cl3", "group": "Cl", "length_ang": 2.204, "bond_order": 0.85, "charge": -0.42, "hydrogen_bonds_accepted": 0, "angle_from_the_leaving_atom": 107}, {"atoms": "Ga2–Cl4", "group": "Cl", "length_ang": 2.207, "bond_order": 0.84, "charge": -0.42, "hydrogen_bonds_accepted": 0, "angle_from_the_leaving_atom": 108}, {"atoms": "Ga2–O7", "group": "O(O)", "length_ang": 1.874, "bond_order": 0.59, "charge": -0.53, "hydrogen_bonds_accepted": 1, "angle_from_the_leaving_atom": 110}]}, {"point": "saddle 2", "what": "Between the two ends of its descents, Ga2–O6 forms, N5–O7 forms, Ga2–N5 breaks and O6–O7 breaks.", "unstable_mode_per_cm": "401i", "that_mode_mostly_changes": ["N5–O7", "O6–O7"], "free_energy_at_25_C_kJ_per_mol": {"ωB97M-V": 165.5, "PBE0-D3(BJ)": 158.3, "r²SCAN-D4": 117.4, "LC-ωPBE-D3(BJ)": 194.1, "ωB97M-V in C-PCM": 161.5}, "energy_without_thermal_terms_by_ωB97M-V_kJ_per_mol": 112.4, "centre": "Ga2", "centre's_charge": 1.06, "centre's_neighbours": [{"atoms": "Ga2–N5", "group": "NH₃, which leaves", "length_ang": 3.289, "bond_order": 0, "charge": -0.75, "hydrogen_bonds_accepted": 0}, {"atoms": "Ga2–O1", "group": "OH₂", "length_ang": 2.011, "bond_order": 0.4, "charge": -0.7, "hydrogen_bonds_accepted": 0, "angle_from_the_leaving_atom": 167}, {"atoms": "Ga2–Cl3", "group": "Cl", "length_ang": 2.234, "bond_order": 0.79, "charge": -0.44, "hydrogen_bonds_accepted": 0, "angle_from_the_leaving_atom": 76}, {"atoms": "Ga2–Cl4", "group": "Cl", "length_ang": 2.212, "bond_order": 0.83, "charge": -0.43, "hydrogen_bonds_accepted": 0, "angle_from_the_leaving_atom": 93}, {"atoms": "Ga2–O6", "group": "OH(O)", "length_ang": 2.02, "bond_order": 0.35, "charge": -0.58, "hydrogen_bonds_accepted": 0, "angle_from_the_leaving_atom": 92}, {"atoms": "Ga2–O7", "group": "O(O)", "length_ang": 1.923, "bond_order": 0.44, "charge": -0.47, "hydrogen_bonds_accepted": 1, "angle_from_the_leaving_atom": 40}], "other_changing_bonds": [{"atoms": "N5–O7", "length_ang": 2.188, "bond_order": 0.21}, {"atoms": "O6–O7", "length_ang": 1.731, "bond_order": 0.77}]}, {"point": "the products' complex", "molecules": "GaH₂O₂Cl₂⁻ + H₄NO⁺ + 3 H₂O", "free_energy_at_25_C_kJ_per_mol": {"ωB97M-V": -75.0, "PBE0-D3(BJ)": -83.8, "r²SCAN-D4": -81.4, "LC-ωPBE-D3(BJ)": -79.0, "ωB97M-V in C-PCM": -81.9}, "energy_without_thermal_terms_by_ωB97M-V_kJ_per_mol": -132.9, "centre": "Ga2", "centre's_charge": 1.06, "centre's_neighbours": [{"atoms": "Ga2–N5", "group": "NH₃(O), which leaves", "length_ang": 3.923, "bond_order": 0, "charge": -0.23, "hydrogen_bonds_accepted": 0}, {"atoms": "Ga2–Cl3", "group": "Cl", "length_ang": 2.224, "bond_order": 0.81, "charge": -0.44, "hydrogen_bonds_accepted": 0}, {"atoms": "Ga2–Cl4", "group": "Cl", "length_ang": 2.225, "bond_order": 0.81, "charge": -0.44, "hydrogen_bonds_accepted": 0}, {"atoms": "Ga2–O7", "group": "OH", "length_ang": 1.86, "bond_order": 0.6, "charge": -0.85, "hydrogen_bonds_accepted": 2}, {"atoms": "Ga2–O8", "group": "OH", "length_ang": 1.858, "bond_order": 0.6, "charge": -0.85, "hydrogen_bonds_accepted": 2}], "imaginary_modes_counted_as_real_per_cm": ["7i"]}], "barrier": {"at_25_C_kJ_per_mol": {"ωB97M-V": 165.5, "PBE0-D3(BJ)": 158.3, "r²SCAN-D4": 117.4, "LC-ωPBE-D3(BJ)": 194.1, "ωB97M-V in C-PCM": 161.5}, "range_over_the_methods_kJ_per_mol": 76.7, "that_range_as_percent_of_ωB97M-V's_barrier": 46, "by_ωB97M-V_it_runs": "from the separate reactants to saddle 2", "its_parts_by_ωB97M-V_kJ_per_mol": {"energy_in_a_vacuum": 12.3, "the_continuum": 100.1, "zero_point_energy": -1.1, "thermal_enthalpy": -0.2, "minus_T_times_entropy": 54.4}, "the_same_rise_by_the_structures'_B3LYP-D4_kJ_per_mol": 147.2}, "rates": [{"celsius": 25, "barrier_by_ωB97M-V_kJ_per_mol": 165.5, "log10_of_the_rate_per_second_with_1_mol_per_L_of_etchant": {"ωB97M-V": -16.2, "PBE0-D3(BJ)": -14.9, "r²SCAN-D4": -7.8, "LC-ωPBE-D3(BJ)": -21.2, "ωB97M-V in C-PCM": -15.5}}, {"celsius": 80, "barrier_by_ωB97M-V_kJ_per_mol": 176.0, "log10_of_the_rate_per_second_with_1_mol_per_L_of_etchant": {"ωB97M-V": -13.2, "PBE0-D3(BJ)": -12.1, "r²SCAN-D4": -6.1, "LC-ωPBE-D3(BJ)": -17.4, "ωB97M-V in C-PCM": -12.6}}], "net_reaction": {"about": "That bond's reaction with the neutral reagent, between separate molecules in the continuum with no explicit water, each at 1 mol/L but for water, which is pure. The form of [NH2][Ga](<-[OH2])([Cl])[Cl] that is used has NH₃(Ga) and OH(Ga) in place of the named form's NH₂(Ga) and OH₂(Ga), since none was found that is clearly lower by ωB97M-V. The form of N[O][Ga](<-[OH2])([Cl])[Cl] that is used has NH₃(O) and OH(Ga) in place of the named form's NH₂(O) and OH₂(Ga), since none was found that is clearly lower by ωB97M-V. The path's own products may differ from these, as by taking up water. Against eight measured equilibria, ωB97M-V's net reactions are 28 kJ/mol (109%) too favourable for the four in which HF replaces a borate's OH, and 6 (47%) off on average for the rest.", "smiles": "OO + [NH2][Ga](<-[OH2])([Cl])[Cl] >> N[O][Ga](<-[OH2])([Cl])[Cl] + O", "free_energy_at_25_C_kJ_per_mol": {"ωB97M-V": -76.1, "PBE0-D3(BJ)": -77.1, "r²SCAN-D4": -75.4, "LC-ωPBE-D3(BJ)": -77.8, "CCSD(T)": -77.0, "ωB97M-V in C-PCM": -82.0}, "energy_without_thermal_terms_by_ωB97M-V_kJ_per_mol": -95.0}, "other_saddles_or_held_points": {"about": "These are the structures' own B3LYP-D4 energies, with no thermal terms, above the reactants' complex. None is on the paths above.", "list": [{"between": ["an intermediate with the bond whole, and no new group other than water on the metal, after the oxidant has split", "an intermediate with the bond whole, after the oxidant has split"], "is_a_saddle": true, "energy_kJ_per_mol": -64.3, "changing_bonds_ang": ["Ga–O 2.70"]}, {"between": ["an intermediate with the bond whole, after the oxidant has split", "an intermediate with the bond whole, after the oxidant has split"], "is_a_saddle": true, "energy_kJ_per_mol": -46.5, "changing_bonds_ang": ["O–H 1.54", "O–H 1.18", "O–H 1.03", "O–H 1.24"]}, {"between": ["the products' complex", "an intermediate with the bond whole, after the oxidant has split"], "is_a_saddle": true, "energy_kJ_per_mol": -45.0, "changing_bonds_ang": ["Ga–N 2.82"]}, {"between": ["the reactants' complex", "an intermediate with the bond whole, and no new group other than water on the metal, after the oxidant has split"], "is_a_saddle": true, "energy_kJ_per_mol": 170.9, "changing_bonds_ang": ["O–H 1.03", "N–O 1.99", "O–O 1.83", "O–H 1.52"]}, {"between": ["the products' complex", "an intermediate with the bond whole, and a new group other than water on the metal"], "is_a_saddle": true, "energy_kJ_per_mol": 192.7, "changing_bonds_ang": ["N–O 2.31", "O–O 1.69"]}]}, "starts_in_the_search": 10343, "series": ["GaCl₂(H₂O) bound to an element of group V, in which what changes is the group that leaves", "GaCl₂(H₂O)–NH₂ with each etchant"], "structures_ang": {"the separate cluster": ["N -0.244 0.197 1.296", "Ga 0.060 0.145 -0.677", "O 0.556 -1.590 -0.988", "Cl 1.630 1.647 -1.102", "Cl -1.857 0.738 -1.616", "H -0.501 1.136 1.623", "H -0.998 -0.441 1.576", "H 0.755 -1.748 -1.923", "H 0.599 -0.084 1.810"], "the reactants' complex": ["O 1.202 0.263 -1.315", "Ga -0.021 -0.915 -2.065", "Cl -1.452 0.088 -3.413", "Cl 0.968 -2.623 -3.059", "N -0.954 -1.558 -0.454", "O 2.410 -0.985 0.755", "O 1.257 -1.457 1.484", "O 0.490 0.780 2.726", "O -2.529 0.722 0.420", "O -0.077 1.972 0.338", "H -0.249 -1.690 0.295", "H 1.816 0.650 -1.958", "H -1.630 -0.842 -0.121", "H -1.455 -2.440 -0.594", "H 2.006 -0.522 -0.031", "H 0.991 -0.652 2.017", "H 1.215 1.225 3.190", "H 0.319 1.328 1.920", "H -1.721 1.285 0.364", "H -3.102 1.032 -0.297", "H 0.434 1.435 -0.324", "H 0.080 2.903 0.121"], "saddle 1": ["O 0.900 1.088 -1.495", "Ga -0.115 -0.521 -1.363", "Cl -1.435 0.043 -3.236", "Cl 0.874 -2.375 -2.147", "N -1.820 -0.957 -0.334", "O 2.091 -0.235 0.504", "O 0.690 -0.614 0.510", "O -0.345 1.243 1.893", "O 0.460 -3.060 1.669", "O -0.075 2.825 0.090", "H -2.315 -0.100 -0.068", "H 0.970 1.393 -2.412", "H -2.463 -1.508 -0.910", "H -1.639 -1.485 0.526", "H 2.096 0.445 -0.206", "H 0.078 0.426 1.416", "H 0.209 1.447 2.664", "H -0.208 2.116 1.042", "H 0.576 -2.178 1.233", "H 0.541 -3.698 0.945", "H 0.347 2.194 -0.613", "H 0.583 3.511 0.293"], "intermediate 1": ["O 1.507 1.477 0.283", "Ga -1.722 -0.556 -0.974", "Cl -3.396 0.848 -1.263", "Cl -2.232 -2.646 -1.465", "N -1.200 -0.473 0.929", "O 0.086 1.254 -1.982", "O -0.256 -0.155 -2.071", "O 1.885 -1.779 -1.685", "O 1.616 -1.222 0.952", "O -0.791 2.331 1.663", "H 1.634 0.556 0.607", "H 0.789 1.842 0.844", "H -1.161 0.505 1.265", "H -1.860 -0.986 1.522", "H 0.656 1.304 -1.160", "H 1.114 -1.190 -1.890", "H 1.802 -1.567 0.041", "H 1.612 -2.661 -1.978", "H -0.257 -0.880 1.064", "H 2.263 -1.637 1.542", "H -0.771 2.653 2.578", "H -1.321 2.983 1.177"], "saddle 2": ["O 1.707 -1.677 -1.202", "Ga 1.429 0.238 -0.654", "Cl 0.057 0.776 -2.333", "Cl 3.492 0.983 -0.935", "N 0.269 3.207 0.156", "O 1.141 -0.454 1.222", "O 0.695 1.178 0.855", "O -2.036 0.972 0.914", "O -0.364 -3.113 -0.656", "O -1.354 -1.590 1.362", "H 1.943 -1.804 -2.136", "H 0.891 -2.268 -1.021", "H -0.337 3.186 -0.664", "H -0.182 3.735 0.904", "H 0.257 -0.891 1.344", "H 1.154 3.651 -0.087", "H -2.382 1.140 0.025", "H -1.061 1.143 0.847", "H -0.828 -2.602 0.054", "H -0.987 -3.152 -1.398", "H -1.796 -0.714 1.212", "H -1.708 -1.945 2.192"], "the products' complex": ["O 0.741 0.262 -2.655", "Ga -0.373 1.986 0.441", "Cl -0.031 3.019 2.380", "Cl -1.261 3.408 -1.021", "N -0.661 -1.792 -0.578", "O -0.706 -1.795 -1.978", "O 1.220 1.283 -0.211", "O -1.468 0.500 0.655", "O 1.902 -1.278 0.366", "O -0.641 -0.973 2.863", "H 0.220 0.917 -3.144", "H 1.947 1.924 -0.194", "H 0.960 0.698 -1.787", "H 0.334 -1.800 -0.224", "H -1.153 -2.632 -0.252", "H 1.727 -0.309 0.242", "H -1.119 -0.928 -0.170", "H -0.162 -0.988 -2.270", "H 1.914 -1.410 1.327", "H -0.941 -0.414 2.109", "H -2.408 0.724 0.737", "H -0.042 -0.400 3.364"]}, "run_times": ["search by a learned potential (OrbMol-v2) plus a model of solvation, 9 runs (9 to 22 atoms): 22 to 1,885 s each on 16 vCPUs (AMD EPYC, Intel Xeon).", "convergence of saddles, with the descents to their ends, by B3LYP-D4 in C-PCM water, in PySCF, 8 runs (22 atoms): 343 to 795 s each on 8 vCPUs (AMD EPYC, Intel Xeon).", "relaxation of the lowest candidates by B3LYP-D4 in C-PCM water, in PySCF, 3 runs (22 atoms): 334 to 430 s each on 8 vCPUs (AMD EPYC).", "search by a learned potential (OrbMol-v2) plus a model of solvation (22 atoms): 312 s on 32 vCPUs (AMD EPYC).", "vibrations by B3LYP-D4 in C-PCM water, in PySCF, 6 runs (22 atoms): 483 to 830 s each on 16 vCPUs (AMD EPYC, Intel Xeon).", "def2-TZVPD single points in PySCF, in four functionals in SMD water, and in ωB97M-V also in C-PCM and a vacuum, 12 runs (3 to 22 atoms): 18 to 1,122 s each on 4 vCPUs (AMD EPYC, Intel Xeon).", "search by a learned potential (OrbMol-v2) plus a model of solvation, 4 runs (3 to 10 atoms): 10 to 206 s each on 4 vCPUs (AMD EPYC, Intel Xeon).", "relaxation of the lowest candidates by B3LYP-D4 in C-PCM water, in PySCF, 5 runs (3 to 13 atoms): 17 to 134 s each on 4 vCPUs (AMD EPYC).", "vibrations by B3LYP-D4 in C-PCM water, in PySCF, 5 runs (3 to 13 atoms): 7 to 231 s each on 4 vCPUs (AMD EPYC, Intel Xeon)."]}